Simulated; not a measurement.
{"formula": "ScPd12Bi3", "space_group": "P4/mmm", "property": "relaxed structure and formation energy", "method": {"name": "r²SCAN", "program": "dft", "known_error": "On alloys and other crystals with few anions or none in our tests, it missed measured formation enthalpies by 0.05 eV per atom and volumes by 1.5% on average. Its competing phases and elements may have used any of our builds. Put on one zero, their energies agreed within 0.13 meV per atom in nine of ten, but about one magnetic run in fifty ended in another state."}, "notes": ["A learned potential took the relaxation's first steps, and DFT finished it. No distortion of lower symmetry was looked for, except any that an order of spins or orbitals brings, so the crystal may be unstable against one.", "The hull is built from a list of measured and predicted phases of these elements, in the same method. Most of those were relaxed by a learned potential and then loosely by DFT, which in a few left the potential's cell as it was.", "In our tests the cohesive energies of 22 transition metals missed by 0.4 eV per atom on average, and a compound carries its elements' errors in proportion.", "Without spin–orbit coupling, which lowers free atoms of Tl, Pb, Bi and Po, the cohesive energy is too high.", "The states at the Fermi level are averaged over about 0.1 eV.", "A label such as Pd1 counts that element's sites, in the structure's order.", "The formation energy is relative to hcp Sc (ferromagnetic in r²SCAN, unlike the real metal; the moments lower that metal by about 40 meV per Sc atom), fcc Pd (ferromagnetic in r²SCAN, unlike the real metal; the moments lower that metal by about 10 meV per Pd atom) and rhombohedral Bi.", "Our list of phases has no other structure of this formula, so none was compared."], "values": {"formation_energy_eV_per_atom": -0.385, "energy_above_hull_meV_per_atom": 16, "cohesive_energy_eV_per_atom": 4.14, "band_gap_eV": 0.0, "states_at_fermi_level_per_eV_per_atom": 0.55, "unenhanced_sommerfeld_coefficient_mJ_per_K2_per_mol_of_atoms": 1.29, "density_g_per_cm3": 12.01, "volume_Å3_per_atom": 16.84, "magnetic_order": "none", "formation_energy_with_spin_orbit_eV_per_atom": -0.346, "band_gap_with_spin_orbit_eV": 0.0, "states_at_fermi_level_with_spin_orbit_per_eV_per_atom": 0.52, "dimensions_of_bonding": 3, "is_polar": false, "nearest_neighbours_Å": {"Pd–Pd": 2.8, "Sc–Pd": 2.8, "Pd–Bi": 2.88}, "neighbours": {"Sc": "12 Pd (8 at 2.80 and 4 at 2.88 Å) [cuboctahedron]", "Pd1": "8 Pd at 2.80 Å and 4 Sc at 2.88 Å [cuboctahedron]", "Pd2 and Pd3": "4 Bi at 2.88 Å and 8 Pd at 2.87 to 2.94 Å [cuboctahedron]", "Pd4": "2 Sc at 2.80 Å, 8 Pd (2 at 2.80, 4 at 2.88 and 2 at 2.94 Å) and 2 Bi at 2.88 Å [cuboctahedron]", "Pd5": "8 Pd (2 at 2.87, 4 at 2.88 and 2 at 2.90 Å) and 4 Bi (2 at 2.90 and 2 at 2.92 Å) [cuboctahedron]", "Bi1 and Bi2": "12 Pd at 2.88 to 2.92 Å [cuboctahedron]"}, "shortest_distances_of_other_pairs_Å": {"Sc–Bi": 3.96}, "lowest_mixture_of_other_formulas": [{"formula": "Pd3Bi", "space_group": "Pmma", "share_of_atoms": 0.5, "formation_energy_eV_per_atom": -0.239, "structure_is_from": "the Materials Project"}, {"formula": "ScPd6Bi", "space_group": "P4/mmm", "share_of_atoms": 0.5, "formation_energy_eV_per_atom": -0.564, "structure_is_from": "Alexandria"}], "energy_above_that_mixture_meV_per_atom": 16}, "structure": {"cell": {"a": 4.072, "c": 16.246}, "sites": [["Sc", "1a", 0, 0, 0], ["Pd", "1c", 0.5, 0.5, 0], ["Pd", "1d", 0.5, 0.5, 0.5], ["Pd", "2h", 0.5, 0.5, 0.2487], ["Pd", "4i", 0, 0.5, 0.1185], ["Pd", "4i", 0, 0.5, 0.373], ["Bi", "1b", 0, 0, 0.5], ["Bi", "2g", 0, 0, 0.2439]], "relaxed_in": "r²SCAN", "before_relaxation": {"source": "a calculated one from the Alexandria database", "space_group": "P4/mmm", "cell": {"a": 4.104, "c": 16.439}, "sites": [["Sc", "1a", 0, 0, 0], ["Pd", "1c", 0.5, 0.5, 0], ["Pd", "1d", 0.5, 0.5, 0.5], ["Pd", "2h", 0.5, 0.5, 0.2486], ["Pd", "4i", 0, 0.5, 0.1183], ["Pd", "4i", 0, 0.5, 0.373], ["Bi", "1b", 0, 0, 0.5], ["Bi", "2g", 0, 0, 0.2435]]}}, "notes_on_the_results": {"notes": ["The values with spin–orbit coupling rest on a further run, with no atom moved. All the others leave it out. In our tests on four compounds of Pb, formation energies lay 0.12 eV per atom below measured enthalpies on average without the coupling, and 0.03 below with it. The coupling's change in the states at the Fermi level is only rough, above all near a band's edge, since its tetrahedra aren't corrected for the bands' curvature.", "The relaxed crystal is itself among the listed phases, one from Alexandria.", "No lower state came from starting with parallel spins."]}, "run_times": {"relaxation_and_ground_state": ["The learned potential PET-MAD, first guess at the structure, which DFT may not use (16 atoms): 14 s on 4 vCPUs (AMD EPYC).", "r²SCAN single point, 4 runs (16 atoms): from 17 s (32 k-points, spin-polarised) to 33 s (144 k-points, spin-polarised, light settings) on 4 vCPUs, summing to 98 s.", "r²SCAN single point (16 atoms, 768 k-points): 25 s on 16 vCPUs (Intel Xeon).", "r²SCAN relaxation (16 atoms, 243 k-points, 5 steps): 16 s on 16 vCPUs (AMD EPYC).", "r²SCAN single point with band energies (16 atoms, 196 k-points, bands at 103 k-points): 20 s on 16 vCPUs (AMD EPYC).", "r²SCAN single point with density of states (16 atoms, 98 k-points, 784-point k-mesh for the density of states): 15 s on 16 vCPUs (AMD EPYC).", "r²SCAN+SOC single point with density of states (16 atoms, 98 k-points, 784-point k-mesh for the density of states): 63 s on 16 vCPUs (AMD EPYC).", "Together these used 45 vCPU-minutes."]}}